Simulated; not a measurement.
{"series": "Responses to fields and strains: Hf0.75Zr0.25O2 with 2 X on cation sites, in a cell of 32 formula units, stress-free", "what_changes": "the element X", "about": "These values are gathered from the members' own records, and the series may have further members that aren't given here. A pair of members is compared in the methods that have both. The methods disagree on it if two put it in opposite orders, each by more than any stated margin, and it's otherwise too close to tell if one is within that margin. Signs are counted likewise. A percentage is null where the mean size is within the margin. Agreement between methods doesn't show that they're right.", "quantities": [{"quantity": "the polar phase's mean static permittivity", "methods_and_checks": ["DFT, for one domain at 0 K, from structures that the learned potential PET-MAD proposed. Each functional has its own relaxations. Against measurements, the static permittivity of stress-free cells in r²SCAN+rVV10 had errors of −31 to +145% (8 values) in HfO2 and its alloys and −11 to +27% (6 values) in ZrO2 and its alloys."], "members": [{"member": "Si", "r²SCAN+rVV10": 24.6, "r²SCAN": 25.8, "PBEsol": 25.9, "LDA": 24.7, "HSE06": 25.3}, {"member": "Ge", "r²SCAN+rVV10": 23.4, "r²SCAN": 24.5, "PBEsol": 24.6, "LDA": 22.9, "HSE06": 23.8}, {"member": "Ti", "r²SCAN+rVV10": 24.0, "r²SCAN": 25.2, "PBEsol": 25.5, "LDA": 23.6, "HSE06": 24.2}], "agreement": {"margin": 0.2, "all methods": {"on_each_member's_sign": {"agree": 3, "disagree": 0}, "on_each_pair's_order": {"agree": 3, "disagree": 0}}, "r²SCAN against r²SCAN+rVV10": {"on_each_member's_sign": {"agree": 3, "disagree": 0}, "on_each_pair's_order": {"agree": 3, "disagree": 0}, "mean_difference": 1.17, "mean_absolute_difference_as_percent_of_the_mean_size": 4.9, "mean_absolute_difference_in_changes_between_members_as_percent_of_their_mean_size": 8.3}, "PBEsol against r²SCAN+rVV10": {"on_each_member's_sign": {"agree": 3, "disagree": 0}, "on_each_pair's_order": {"agree": 3, "disagree": 0}, "mean_difference": 1.33, "mean_absolute_difference_as_percent_of_the_mean_size": 5.6, "mean_absolute_difference_in_changes_between_members_as_percent_of_their_mean_size": 25.0}, "LDA against r²SCAN+rVV10": {"on_each_member's_sign": {"agree": 3, "disagree": 0}, "on_each_pair's_order": {"agree": 3, "disagree": 0}, "mean_difference": -0.267, "mean_absolute_difference_as_percent_of_the_mean_size": 1.4, "mean_absolute_difference_in_changes_between_members_as_percent_of_their_mean_size": 50.0}, "HSE06 against r²SCAN+rVV10": {"on_each_member's_sign": {"agree": 3, "disagree": 0}, "on_each_pair's_order": {"agree": 3, "disagree": 0}, "mean_difference": 0.433, "mean_absolute_difference_as_percent_of_the_mean_size": 1.8, "mean_absolute_difference_in_changes_between_members_as_percent_of_their_mean_size": 41.7}}}, {"quantity": "the polar phase's e33, in C/m²", "methods_and_checks": ["DFT, for one domain at 0 K, from structures that the learned potential PET-MAD proposed. Each functional has its own relaxations. Signs are for an axis along the polarisation, as counted from the fluorite structure. This quantity wasn't checked against measurements in HfO2 or ZrO2."], "members": [{"member": "Si", "r²SCAN+rVV10": -2.1, "r²SCAN": -2.29, "PBEsol": -1.96, "LDA": -1.91, "HSE06": -2.6}, {"member": "Ge", "r²SCAN+rVV10": -1.76, "r²SCAN": -1.77, "PBEsol": -1.66, "LDA": -1.7, "HSE06": -1.87}, {"member": "Ti", "r²SCAN+rVV10": -1.64, "r²SCAN": -1.71, "PBEsol": -1.55, "LDA": -1.59, "HSE06": -1.75}], "agreement": {"margin": 0.015, "all methods": {"on_each_member's_sign": {"agree": 3, "disagree": 0}, "on_each_pair's_order": {"agree": 3, "disagree": 0}}, "r²SCAN against r²SCAN+rVV10": {"on_each_member's_sign": {"agree": 3, "disagree": 0}, "on_each_pair's_order": {"agree": 3, "disagree": 0}, "mean_difference": -0.09, "mean_absolute_difference_as_percent_of_the_mean_size": 4.9, "mean_absolute_difference_in_changes_between_members_as_percent_of_their_mean_size": 39.1}, "PBEsol against r²SCAN+rVV10": {"on_each_member's_sign": {"agree": 3, "disagree": 0}, "on_each_pair's_order": {"agree": 3, "disagree": 0}, "mean_difference": 0.11, "mean_absolute_difference_as_percent_of_the_mean_size": 6.0, "mean_absolute_difference_in_changes_between_members_as_percent_of_their_mean_size": 10.9}, "LDA against r²SCAN+rVV10": {"on_each_member's_sign": {"agree": 3, "disagree": 0}, "on_each_pair's_order": {"agree": 3, "disagree": 0}, "mean_difference": 0.1, "mean_absolute_difference_as_percent_of_the_mean_size": 5.5, "mean_absolute_difference_in_changes_between_members_as_percent_of_their_mean_size": 30.4}, "HSE06 against r²SCAN+rVV10": {"on_each_member's_sign": {"agree": 3, "disagree": 0}, "on_each_pair's_order": {"agree": 3, "disagree": 0}, "mean_difference": -0.24, "mean_absolute_difference_as_percent_of_the_mean_size": 13.1, "mean_absolute_difference_in_changes_between_members_as_percent_of_their_mean_size": 84.8}}}, {"quantity": "the polar phase's d33 with its plane clamped, in pm/V", "methods_and_checks": ["DFT, for one domain at 0 K, from structures that the learned potential PET-MAD proposed. Each functional has its own relaxations. Signs are for an axis along the polarisation, as counted from the fluorite structure. This quantity wasn't checked against measurements in HfO2 or ZrO2."], "members": [{"member": "Si", "note": "Its own record lists a doubt. The polar phase's softest strain has a modulus of 45 GPa in r²SCAN+rVV10, 30 GPa in r²SCAN, 44 GPa in PBEsol, 58 GPa in LDA and 16 GPa in HSE06, so the constants d that involve it are uncertain.", "r²SCAN+rVV10": -5.59, "r²SCAN": -6.49, "PBEsol": -5.42, "LDA": -4.91, "HSE06": -8.04}, {"member": "Ge", "note": "Its own record lists a doubt. The polar phase's softest strain has a modulus of 68 GPa in r²SCAN+rVV10, 55 GPa in r²SCAN, 65 GPa in PBEsol, 80 GPa in LDA and 48 GPa in HSE06, so the constants d that involve it are uncertain.", "r²SCAN+rVV10": -4.46, "r²SCAN": -4.55, "PBEsol": -4.37, "LDA": -4.29, "HSE06": -4.8}, {"member": "Ti", "r²SCAN+rVV10": -4.2, "r²SCAN": -4.44, "PBEsol": -4.14, "LDA": -4.05, "HSE06": -4.56}], "agreement": {"margin": 0.05, "all methods": {"on_each_member's_sign": {"agree": 3, "disagree": 0}, "on_each_pair's_order": {"agree": 3, "disagree": 0}}, "r²SCAN against r²SCAN+rVV10": {"on_each_member's_sign": {"agree": 3, "disagree": 0}, "on_each_pair's_order": {"agree": 3, "disagree": 0}, "mean_difference": -0.41, "mean_absolute_difference_as_percent_of_the_mean_size": 8.6, "mean_absolute_difference_in_changes_between_members_as_percent_of_their_mean_size": 58.3}, "PBEsol against r²SCAN+rVV10": {"on_each_member's_sign": {"agree": 3, "disagree": 0}, "on_each_pair's_order": {"agree": 3, "disagree": 0}, "mean_difference": 0.107, "mean_absolute_difference_as_percent_of_the_mean_size": 2.2, "mean_absolute_difference_in_changes_between_members_as_percent_of_their_mean_size": 7.9}, "LDA against r²SCAN+rVV10": {"on_each_member's_sign": {"agree": 3, "disagree": 0}, "on_each_pair's_order": {"agree": 3, "disagree": 0}, "mean_difference": 0.333, "mean_absolute_difference_as_percent_of_the_mean_size": 7.0, "mean_absolute_difference_in_changes_between_members_as_percent_of_their_mean_size": 38.1}, "HSE06 against r²SCAN+rVV10": {"on_each_member's_sign": {"agree": 3, "disagree": 0}, "on_each_pair's_order": {"agree": 3, "disagree": 0}, "mean_difference": -1.05, "mean_absolute_difference_as_percent_of_the_mean_size": 22.1, "mean_absolute_difference_in_changes_between_members_as_percent_of_their_mean_size": 151.8}}}, {"quantity": "the tetragonal phase's mean static permittivity", "methods_and_checks": ["DFT, for one domain at 0 K, from structures that the learned potential PET-MAD proposed. Each functional has its own relaxations. Against measurements, the static permittivity of stress-free cells in r²SCAN+rVV10 had errors of −31 to +145% (8 values) in HfO2 and its alloys and −11 to +27% (6 values) in ZrO2 and its alloys."], "members": [{"member": "Si", "note": "In every method the tetragonal cell has distorted with the cell's own period, and only 57 to 63% of the Hf and Zr that could have eight bonds keep them. That can halve its permittivity. In r²SCAN+rVV10 the tetragonal cell would deform if it were wholly free, so its permittivity is only that of a held cell. The other methods weren't tested for that.", "PBEsol": 41.9, "LDA": 38.6, "HSE06": 39.3}, {"member": "Ge", "note": "In r²SCAN+rVV10, r²SCAN, PBEsol and HSE06 the tetragonal cell has distorted with the cell's own period, and only 70% of the Hf and Zr that could have eight bonds keep them. That can halve its permittivity. The other methods are in a less distorted form. In r²SCAN+rVV10 the tetragonal cell would deform if it were wholly free, so its permittivity is only that of a held cell. The other methods weren't tested for that.", "PBEsol": 47.2, "LDA": 42.7, "HSE06": 41.9}, {"member": "Ti", "note": "In r²SCAN+rVV10, r²SCAN, PBEsol and HSE06 the tetragonal cell has distorted with the cell's own period, and only 70 to 73% of the Hf and Zr that could have eight bonds keep them. That can halve its permittivity. The other methods are in a less distorted form. In r²SCAN+rVV10 the tetragonal cell would deform if it were wholly free, so its permittivity is only that of a held cell. The other methods weren't tested for that. The tetragonal phase's ions don't respond linearly to fields of ±1 MV/cm in r²SCAN+rVV10, so its linear values may hold only for much smaller ones. The tetragonal phase's atoms moved further after its cell was relaxed, which leaves a stress of 0.6 GPa in LDA.", "PBEsol": 52.5, "LDA": 62.0, "HSE06": 48.0}]}, {"quantity": "the monoclinic phase's mean static permittivity", "methods_and_checks": ["DFT, for one domain at 0 K, from structures that the learned potential PET-MAD proposed. Each functional has its own relaxations. Against measurements, the static permittivity of stress-free cells in r²SCAN+rVV10 had errors of −31 to +145% (8 values) in HfO2 and its alloys and −11 to +27% (6 values) in ZrO2 and its alloys."], "members": [{"member": "Si", "r²SCAN+rVV10": 17.5, "r²SCAN": 17.8, "PBEsol": 18.4, "LDA": 17.7, "HSE06": 17.2}, {"member": "Ge", "r²SCAN+rVV10": 18.1, "r²SCAN": 18.6, "PBEsol": 18.9, "LDA": 18.0, "HSE06": 18.1}, {"member": "Ti", "r²SCAN+rVV10": 19.0, "r²SCAN": 19.4, "PBEsol": 19.9, "LDA": 19.0, "HSE06": 18.9}], "agreement": {"margin": 0.2, "all methods": {"on_each_member's_sign": {"agree": 3, "disagree": 0}, "on_each_pair's_order": {"agree": 3, "disagree": 0}}, "r²SCAN against r²SCAN+rVV10": {"on_each_member's_sign": {"agree": 3, "disagree": 0}, "on_each_pair's_order": {"agree": 3, "disagree": 0}, "mean_difference": 0.4, "mean_absolute_difference_as_percent_of_the_mean_size": 2.2, "mean_absolute_difference_in_changes_between_members_as_percent_of_their_mean_size": 13.3}, "PBEsol against r²SCAN+rVV10": {"on_each_member's_sign": {"agree": 3, "disagree": 0}, "on_each_pair's_order": {"agree": 3, "disagree": 0}, "mean_difference": 0.867, "mean_absolute_difference_as_percent_of_the_mean_size": 4.8, "mean_absolute_difference_in_changes_between_members_as_percent_of_their_mean_size": 6.7}, "LDA against r²SCAN+rVV10": {"on_each_member's_sign": {"agree": 3, "disagree": 0}, "on_each_pair's_order": {"agree": 3, "disagree": 0}, "mean_difference": 0.0333, "mean_absolute_difference_as_percent_of_the_mean_size": 0.5, "mean_absolute_difference_in_changes_between_members_as_percent_of_their_mean_size": 20.0}, "HSE06 against r²SCAN+rVV10": {"on_each_member's_sign": {"agree": 3, "disagree": 0}, "on_each_pair's_order": {"agree": 3, "disagree": 0}, "mean_difference": -0.133, "mean_absolute_difference_as_percent_of_the_mean_size": 0.7, "mean_absolute_difference_in_changes_between_members_as_percent_of_their_mean_size": 20.0}}}]}